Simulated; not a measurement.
{"formula": "CrPo2", "space_group": "Pnnm", "property": "band gap", "method": {"name": "HSE06, without phonons or spin–orbit coupling", "program": "dft", "known_error": "In our tests HSE06 left no gap in two magnets that are measured to have one of about 1 eV or more."}, "notes": ["The calculation keeps the crystal's symmetry, so it could miss a gap that needs orbitals or charges to order, or atoms to pair.", "The remaining notes are on the crystal's structure and ground state.", "Nearly all the compounds of Po from which the hull is built are copies of like elements' compounds, so a missing competing phase is likelier than usual.", "r²SCAN puts the magnetic metals Cr, Fe and Co too low in energy beside many of their compounds, so one that has been made can seem unstable, most of all where that element is among its competing phases.", "r²SCAN+rVV10 can give a metal moments that are too large, or that the real one lacks, and can choose the wrong order.", "r²SCAN's large moments on Cr made several metals' volumes over 5% too large in our tests."], "caution": "The crystal's structure or ground state is in some doubt; see the notes after the results.", "values": {"band_gap_eV": 0.0}, "structure": {"cell": {"a": 5.821, "b": 6.967, "c": 4.27}, "sites": [["Cr", "2a", 0, 0, 0], ["Po", "4g", 0.2189, 0.3635, 0]], "relaxed_in": "r²SCAN+rVV10", "starting_structure": "a guess, made by putting other elements into another crystal's structure, with its cell estimated from like compounds, by learned potentials and a fit to DFT's volumes"}, "ground_state": {"method": "r²SCAN+rVV10", "program": "dft", "energy_above_hull_meV_per_atom": 57, "band_gap_eV": 0.0, "band_gap_with_spin_orbit_eV": 0.0, "magnetic_order": "antiferromagnetic"}, "notes_on_the_results": {"notes": ["The remaining notes are on the crystal's structure and ground state.", "Another structure of this formula, one built by analogy with a form of CrTe₂, in space group P-3m1, lies 49 meV per atom below the crystal.", "In its magnetic order, a distortion shifts atoms by up to 0.02 Å, which is averaged out in the structure that is given."]}, "run_times": {"this_property": ["HSE06 single point with band energies (12 atoms, 48 k-points, bands at 8 k-points, spin-polarised): 4.0 min on 16 vCPUs (Intel Xeon).", "HSE06 single point (12 atoms, 48 k-points, spin-polarised): 2.5 min on 16 vCPUs (Intel Xeon).", "Together these used 1.7 vCPU-hours."]}}